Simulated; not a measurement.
{"formula": "HfIr2Al3", "space_group": "Pmc2_1", "property": "optical response and colour of a metal", "method": {"name": "r²SCAN", "program": "dft", "known_error": "In our tests on 21 metals, its reflectance near 633 nm missed the measured one by 4 percentage points in the median, but by 19 to 28 in copper, TiN and AuAl₂, and in an earlier test by 38 in VN."}, "notes": ["The spectrum is that of independent particles, without local fields or spin–orbit coupling. The free electrons' damping isn't calculated, but taken as 0.1 eV. The transitions between bands are smeared by 0.1 eV, and their lifetimes, which would smooth peaks and dips, are left out.", "A reflectance is a flat surface's at normal incidence, and the colour is that of its mirror reflection in daylight. They and ε are means over polarisations. The film is free-standing and has that mean ε, and the sunlight is AM1.5G. The sphere is far smaller than the wavelength, and a value for a range is a mean over photon energy.", "The lowest plasmon is taken as the first energy at which ε₁ rises through zero with an ε₂ under 2, or under 5 if that zero is sharp. The strongest peak of energy loss can lie far higher. Over 8 eV ε₁ often grazes zero, so the plasmon can be many eV wide, and another zero could have counted. Its energy hasn't been tested against measurement."], "values": {"unscreened_plasma_energy_of_free_electrons_eV": 3.11, "least_unscreened_plasma_energy_over_polarisations_eV": 2.81, "polarisation_of_plasmon_and_onset": "along c", "lowest_plasmon_eV": 19.92, "interband_onset_eV": null, "reflectance_percent": {"450 nm": 45, "550 nm": 44, "633 nm": 45, "650 nm": 46}, "permittivity_at_633_nm": {"ε1": 8.5, "ε2": 16}, "interband_ε2": {"0.5 eV": 31, "0.75 eV": 25, "1 eV": 26, "1.25 eV": 22, "1.5 eV": 14, "2 eV": 15, "3 eV": 16, "5 eV": 12}, "colour_CIELAB": {"L*": 73, "a*": 0, "b*": -1, "C*": 1}, "sunlight_absorbed_by_an_opaque_piece_percent": 52, "daylight_through_a_10_nm_film_percent": 27, "width_of_hyperbolic_range_eV": 0.0, "absorption_of_a_small_sphere_in_water_um2_per_um3": {"400 to 700 nm": 11, "700 to 1350 nm": 5.2}, "mean_interband_ε2_from_800_to_2500_nm": 23}, "structure": {"cell": {"a": 3.046, "b": 8.446, "c": 7.307}, "sites": [["Hf", "2a", 0, 0.0984, 0], ["Ir", "2a", 0, 0.3831, 0.1997], ["Ir", "2b", 0.5, 0.1257, 0.6917], ["Al", "2a", 0, 0.3407, 0.5685], ["Al", "2b", 0.5, 0.1674, 0.3353], ["Al", "2b", 0.5, 0.4057, 0.8888]], "relaxed_in": "r²SCAN", "starting_structure": "a calculated one from the Alexandria database"}, "ground_state": {"method": "r²SCAN", "program": "dft", "energy_above_hull_meV_per_atom": 109, "magnetic_order": "none"}, "notes_on_the_results": {"notes": ["The free electrons' plasma energy is 3.11 eV (2.8 along a, 2.8 along b and 3.6 along c). The plasmon is given for light polarised along c, where the crystal conducts best. That polarisation's ε₁ first rises through zero at 0.66 eV, but with an ε₂ of 38 that is too damped to count as a plasmon. The lowest zero that is sharp, or has little loss, is the plasmon at 19.92 eV.", "For light polarised along c, the ε₂ of the transitions between bands is already over 1 at 0.3 eV, the lowest energy that is looked at, so no onset is given. A clear window, in which it stays under 1 just above the plasmon, is looked for only where the plasmon lies under 5 eV.", "At 633 nm, depending on the polarisation, it reflects 46% along a, 43% along b and 48% along c, a contrast of 5 points.", "The absorption of a small sphere of it in water has no strong, clear peak between 0.5 and 5 eV, but rises to 36 μm² per μm³ by 5 eV. The sphere's plasmon needs ε₁ near −3.5 and a small ε₂.", "From 1.10 eV to 1.52 eV, ε₁ is negative for one polarisation and positive for another, and that is the widest of several such stretches. But to count as hyperbolic it has to be larger in size than ε₂ in both, and no such range is 0.05 eV wide. Within that stretch it comes nearest at 1.28 eV, where ε is 9.9 + 12i along a, 6.3 + 24i along b and −7.4 + 27i along c."]}, "run_times": {"this_property": ["r²SCAN single point with independent-particle optics (12 atoms, 330 k-points, 165-point k-mesh for the optics, 157 bands, k·p interpolation between the k-points): 3.4 min on 4 vCPUs (Intel Xeon)."]}}